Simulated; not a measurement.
{"step": "Al(dmap)(CH3)* → Al(dmap)* + CH3*", "abbreviations": {"dmap": "1-dimethylamino-2-propoxide, C5H12NO"}, "face": "θ-CuAl₂(001)", "about": "Part of a network of reactions for the thermal atomic layer deposition of CuAl2 on itself. The slab was cut from the crystal at rev-vdW-DF2's lattice (a = 6.044, c = 4.870 Å), and is 7.1 Å thick, with its lowest 55% of atoms held and Al outermost. In rev-vdW-DF2 it had the lowest surface energy of 29 endings of 9 low-index faces that aren't polar, each in its smallest cell, at chemical potentials midway between those of the film's equilibria with its two neighbouring solids. In rev-vdW-DF2's tests of this slab with Cl, CO and an adatom, a finer k-mesh than the energies' moved an energy of adsorption by up to 0.07 eV (5.8%), a wider cell (where the site was the same) by 0.02 eV (1.8%), and more held layers by 0.10 eV (8.0%), where the percentages are of those energies' mean size. The film is taken to be this form of the crystal, though it may grow in another, or be amorphous.", "method": "Plane-wave PAW DFT in our DFT code. rev-vdW-DF2 made the structures and vibrations, from starts that learned potentials proposed, and r²SCAN+rVV10, optB88-vdW and RPBE are single points on those structures. optB88-vdW is close kin to rev-vdW-DF2, so their agreement shows little, and RPBE has no dispersion, so it binds large fragments too weakly. A star marks what is adsorbed. Each fragment is alone in its cell on a clean face, where a film that grows is crowded and rough. Energies are electronic, with no zero-point energy unless they say so. The slab is Al64Cu24, with its lowest 48 atoms held, in a cell of 1.46 nm² by 25 Å, with a dipole correction. Its k-mesh is 3×3 for structures and 3×3 for energies, which are extrapolated from a Gaussian smearing of 0.2 eV. Each energy had a search for lower electronic states. rev-vdW-DF2's also tested for a magnet, and the other methods have spin only where it found one. Wavenumbers are with the slab held still, so by the reduced mass the stretch of a bond to one of its atoms is too low, by up to about half where that atom is much the lighter. Reactants and products are each at their lowest found, and apart, from runs that aren't among those timed here. Atoms count as bonded within 1.22 times the sum of their covalent radii plus 0.1 Å, and hollows of different stacking aren't told apart.", "search": "The learned potential PET-MAD began 18 scans and 40 guesses with the bonds half made, and refined the lowest, which it also tried at 24 other places. Another learned potential climbed from 32 copies of the lowest tops. DFT tried 3 of the lowest paths, and a lower one may exist. Moves between sites and conformers are taken to be faster than the step. One calculator jumped between all these structures, which is the likely cause of any warning on its trajectory's energy.", "known_errors": ["Against 15 barriers of small molecules on Ru, Rh, Ir and NiAl, derived from measurements (three are those of functionals that match molecular beams, one of them RPBE), the mean absolute error was 0.41 eV (46% of the mean size) in rev-vdW-DF2, 0.50 (55%) in r²SCAN+rVV10, 0.35 (39%) in optB88-vdW and 0.16 (18%) in RPBE. On average rev-vdW-DF2 put the 7 from the gas 0.56 eV (77%) too low, the 5 splittings on the surface 0.29 eV (31%) too low and the 3 recombinations 0.28 eV (22%) too high. In rev-vdW-DF2, 29 differences between them of over 0.2 eV (0.87 on average) were 58% off, and 86% had the right sign. So rev-vdW-DF2 missed our pass mark (0.2 eV and 25%, with differences under 50% off and 85% right in sign). RPBE met it. Trends between faces are barely tested. No measured case had a halogen, a precursor or a large ligand, or was on Mo or a silicide.", "In all 26 whole reactions that were checked against tabulated enthalpies (of metal halides, carbonyls and RuO₄), all four methods put the way from the gaseous precursor to the film too far uphill, by a mean 1.6 to 1.9 eV a molecule (47% to 57% of the mean size). Their spread doesn't show this error, and how it's shared among the steps is unknown.", "A random 162 steps were searched again on PET-MAD alone, about three times as hard and from another seed. In rev-vdW-DF2 its top was over 0.1 eV lower (about 14% of a typical barrier) in 24, and that much higher in 11. Only 10 of the lower ones were converged saddles that lead to the products, and those were at most 0.5 eV lower.", "As a test of the program alone, VASP made r²SCAN+rVV10 single points on the same structures for 1099 steps of smaller fragments without spin. Its barriers differed from our DFT code's by a mean 0.004 eV (0.6% of their mean size), and by at most 0.03."], "outcome": "The top is a saddle that was converged on DFT's forces, with a negative curvature along its mode. DFT relaxations from its two sides gave the structures before and after it. Those could stop at 0.05 eV/Å, so either may be a shelf and no true minimum.", "top_above_the_reactants_eV": {"rev-vdW-DF2": 0.51, "r²SCAN+rVV10": 0.48, "optB88-vdW": 0.58, "RPBE": 0.69, "range": "0.21 eV, 37% of their mean size (0.10 eV without RPBE)"}, "reaction_energy_eV": {"rev-vdW-DF2": 0.27, "r²SCAN+rVV10": 0.3, "optB88-vdW": 0.32, "RPBE": 0.21, "range": "0.11 eV, 40% of their mean size (0.05 eV without RPBE)", "signs": "agree"}, "rates": {"about": "By transition-state theory, at kT/h over the highest in free energy of the top and the two sides, with no tunnelling, diffusion or count of equivalent paths. Where two fragments meet, a constant is per site, and is to be multiplied by both coverages. The adsorbate's atoms vibrate harmonically on a rigid slab, with imaginary modes and those under 50 cm⁻¹ raised to that, which understates the entropy of what is loosely bound.", "°C": [200, 300, 400], "forward": {"rev-vdW-DF2_zero_point_change_to_the_top_eV": -0.02, "rev-vdW-DF2_prefactor_over_the_top_at_300_°C_per_s": "1.1e+12", "log10_rate_constant_per_s": {"rev-vdW-DF2": [6.8, 7.7, 8.4], "r²SCAN+rVV10": [7.2, 8.0, 8.6], "optB88-vdW": [6.1, 7.1, 7.9], "RPBE": [4.9, 6.1, 7.0], "range": [2.3, 1.9, 1.6], "range_without_RPBE": [1.1, 0.9, 0.7]}}, "backward": {"rev-vdW-DF2_zero_point_change_to_the_top_eV": 0.0, "rev-vdW-DF2_prefactor_over_the_top_at_300_°C_per_s": "3.2e+11", "log10_rate_constant_per_s": {"rev-vdW-DF2": [9.0, 9.4, 9.7], "r²SCAN+rVV10": [9.7, 10.0, 10.2], "optB88-vdW": [8.8, 9.2, 9.6], "RPBE": [6.4, 7.3, 7.9], "range": [3.3, 2.7, 2.3], "range_without_RPBE": [0.9, 0.8, 0.6]}}}, "in_rev-vdW-DF2": {"apart": {"Al(dmap)(CH3)*": "Al to 3 Al; O to 1 Al", "Al(dmap)*": "Al to 4 Al and 1 Cu; O to 1 Al", "CH3*": "C to 1 Al"}, "along_the_path": {"before": {"eV_against_the_top_on_the_structures_mesh": -0.23, "parting_Al1–C2_Å": 2.01, "bonded": "Al to 3 Al and 1 Cu; O to 1 Al"}, "top": {"eV_against_the_top_on_the_structures_mesh": 0.0, "parting_Al1–C2_Å": 2.52, "bonded": "Al to 4 Al and 1 Cu; C to 1 Al; O to 1 Al"}, "after": {"eV_against_the_top_on_the_structures_mesh": -0.1, "parting_Al1–C2_Å": 3.27, "bonded": "Al to 4 Al and 1 Cu; C to 1 Al; O to 1 Al"}}, "at_the_top": {"bonds_to_the_slab_Å": {"Al1–Cu(s)": [2.56], "Al1–Al(s)": [2.59, 2.78, 2.81, 2.93], "C2–Al(s)": [2.1], "O12–Al(s)": [1.91]}, "own_bonds_Å": {"Al1–C2": 2.52, "C6–C10": 1.52, "Al1–O12": 1.89, "C10–O12": 1.44, "C10–C13": 1.53, "Al1–N16": 2.17, "C13–N16": 1.49, "N16–C17": 1.48, "N16–C21": 1.49}, "bader_charge_e": -0.52, "bader_charges_e": {"Al1": 1.27, "C2": -0.76, "C6": 0.02, "C10": 0.48, "O12": -1.44, "C13": 0.29, "N16": -1.1, "C17": 0.3, "C21": 0.27}, "work_function_eV": {"clean": 4.06, "with_it": 2.77}, "d_band_centre_of_the_bonded_atoms_when_clean_eV": -3.8, "largest_move_of_a_slab_atom_Å": 0.39, "wavenumbers_cm-1": "95i 53 58 70 116 147 151 160 166 174 208 226 231 250 265 285 310 344 386 401 416 467 491 512 515 603 628 814 846 911 921 986 1006 1052 1067 1079 1116 1147 1161 1171 1230 1256 1298 1321 1354 1361 1370 1387 1398 1414 1425 1427 1430 1438 1445 1448 1457 2870 2895 2909 2912 2923 2934 2944 2990 2999 3004 3005 3009 3011 3029 3038", "structure_Å": "Al1 0.00 0.00 1.63; C2 2.03 1.28 2.38; H3 2.66 0.55 2.91; H4 2.56 2.25 2.39; H5 1.13 1.50 2.99; C6 2.45 -2.69 3.58; H7 2.84 -3.39 2.82; H8 3.15 -1.84 3.65; H9 2.43 -3.21 4.54; C10 1.06 -2.21 3.19; H11 0.39 -3.09 3.07; O12 1.09 -1.51 1.94; C13 0.49 -1.23 4.22; H14 1.25 -0.49 4.49; H15 0.18 -1.76 5.14; N16 -0.66 -0.50 3.63; C17 -1.03 0.68 4.45; H18 -0.15 1.32 4.60; H19 -1.80 1.25 3.92; H20 -1.41 0.36 5.43; C21 -1.85 -1.39 3.52; H22 -1.63 -2.25 2.88; H23 -2.13 -1.74 4.53; H24 -2.68 -0.83 3.07; Cu(s) 0.29 -0.15 -0.92; Al(s) -1.94 -1.11 -0.03; Al(s) -0.93 2.02 0.30; Al(s) 1.24 -2.23 0.18; Al(s) 2.28 1.00 0.31"}}, "run_times": ["a search for a fragment's poses with the learned potential PET-MAD (112 atoms): 951 s on 16 vCPUs (AMD EPYC).", "a search for a step's saddles with the learned potential PET-MAD (112 atoms): 1,126 s on 16 vCPUs (AMD EPYC).", "rev-vdW-DF2 search for a saddle and its ends in our DFT code, with the learned potential PET-MAD choosing the steps (112 atoms): 1,217 s on 16 vCPUs (AMD EPYC).", "rev-vdW-DF2 relaxation of a slab in our DFT code (88 atoms): 45 s on 16 vCPUs (AMD EPYC).", "rev-vdW-DF2 single point on a slab in our DFT code, with a search for lower electronic states, 3 runs (88 to 112 atoms): 29 to 243 s each on 16 vCPUs (AMD EPYC).", "r²SCAN+rVV10 single point on a slab in our DFT code, with a search for lower electronic states, 2 runs (88 to 112 atoms): 112 to 132 s each on 16 vCPUs (AMD EPYC).", "optB88-vdW single point on a slab in our DFT code, with a search for lower electronic states, 2 runs (88 to 112 atoms): 32 to 77 s each on 16 vCPUs (AMD EPYC).", "RPBE single point on a slab in our DFT code, with a search for lower electronic states, 2 runs (88 to 112 atoms): 34 s each on 16 vCPUs (AMD EPYC).", "searches for saddles and their ends with a learned potential, and not DFT (112 atoms): 31 s on one shared H100.", "rev-vdW-DF2 force constants of an adsorbate by finite differences in our DFT code, 4 runs (112 atoms): 826 to 943 s each on 16 vCPUs (AMD EPYC)."]}